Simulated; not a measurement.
{"formula": "Al2GeTe4", "space_group": "I-4", "property": "Seebeck coefficient against doping and temperature", "of": {"carriers": "electrons"}, "method": {"name": "Boltzmann equation at a constant relaxation time, on HSE06's bands with spin–orbit coupling, as our own script fitted them to its levels and r²SCAN's", "program": "The DFT code and BoltzTraP2 26.3.1", "known_error": "In our tests on 16 doped crystals with gaps under 1 eV in r²SCAN, it missed 66 measured coefficients by 20 μV/K in the median, and nine in ten by under 70."}, "notes": ["BoltzTraP2 interpolated the bands from 418 k-points that symmetry leaves distinct, and misses further points near the edges by about 1 meV.", "Each mass is that of one parabolic band with as many electrons and the same conductivity or Seebeck coefficient. Those are of the electrons alone, and count the undoped crystal's own among them.", "The values without an axis are for grains of all orientations side by side.", "While one sign of carrier conducts, the coefficient depends on how the relaxation time changes with energy, and not on its length. The second set of values has scattering in proportion to the density of states, which in doped crystals missed measurements by more, nearly always falling short, and sometimes had the wrong sign.", "Doping only moves the Fermi level in the static crystal's bands, which is crude at 10²¹ per cm³. Phonon drag and polarons are left out, and whether the crystal can be so doped or so heated isn't calculated.", "The remaining notes are on the crystal's structure and ground state.", "Without spin–orbit coupling, a narrow gap in r²SCAN+rVV10 of a compound of Sb, Te, Hg or Tl can be too wide as well as too narrow."], "caution": "Some of these results are doubtful; see the notes after them.", "values": {"net_doping_per_cm3": [1e+18, 1e+19, 1e+20, 1e+21], "seebeck_coefficient_microvolt_per_K": {"300 K": [-485, -290, -119, -42], "600 K": [-581, -386, -200, -79], "900 K": [-275, -440, -258, -110]}, "seebeck_coefficient_with_scattering_by_density_of_states_microvolt_per_K": {"300 K": [-440, -245, -77, 6], "600 K": [-524, -328, -144, -20], "900 K": [-378, -376, -190, -45]}, "seebeck_coefficient_by_axis_microvolt_per_K": {"a": {"300 K": [-485, -289, -120, -42], "600 K": [-583, -387, -201, -78], "900 K": [-274, -440, -258, -107]}, "c": {"300 K": [-489, -291, -105, -47], "600 K": [-562, -366, -176, -104], "900 K": [-291, -430, -251, -157]}}, "conductivity_over_relaxation_time_1e18_per_ohm_m_s": {"300 K": [0.042, 0.42, 4.1, 37], "600 K": [0.041, 0.41, 4.0, 37], "900 K": [0.072, 0.4, 3.9, 35]}, "conductivity_over_relaxation_time_by_axis_1e18_per_ohm_m_s": {"a": {"300 K": [0.058, 0.58, 5.8, 53], "600 K": [0.057, 0.57, 5.7, 52], "900 K": [0.1, 0.56, 5.5, 50]}, "c": {"300 K": [0.0082, 0.083, 0.83, 4.7], "600 K": [0.0075, 0.074, 0.7, 5.1], "900 K": [0.012, 0.067, 0.63, 5.7]}}, "undoped_seebeck_coefficient_microvolt_per_K": {"600 K": 118, "900 K": 76}, "undoped_seebeck_coefficient_with_scattering_by_density_of_states_microvolt_per_K": {"600 K": -279, "900 K": -147}, "undoped_seebeck_coefficient_by_axis_microvolt_per_K": {"a": {"600 K": 120, "900 K": 77}, "c": {"600 K": 79, "900 K": 44}}, "undoped_conductivity_over_relaxation_time_1e18_per_ohm_m_s": {"600 K": 0.0021, "900 K": 0.063}, "undoped_conductivity_over_relaxation_time_by_axis_1e18_per_ohm_m_s": {"a": {"600 K": 0.003, "900 K": 0.089}, "c": {"600 K": 0.00037, "900 K": 0.01}}, "undoped_carriers_of_each_sign_per_cm3": {"600 K": 2.3e+16, "900 K": 7.3e+17}, "fermi_level_above_the_conduction_band_bottom_eV": {"300 K": [-0.08, -0.02, 0.07, 0.33], "600 K": [-0.22, -0.1, 0.04, 0.31], "900 K": [-0.36, -0.2, -0.01, 0.29]}, "conductivity_mass_in_electron_masses": {"300 K": [0.68, 0.68, 0.69, 0.76], "600 K": [0.69, 0.69, 0.7, 0.77], "900 K": [0.72, 0.72, 0.73, 0.79]}, "seebeck_mass_in_electron_masses": {"300 K": [0.94, 0.94, 0.96, 1.4], "600 K": [1.0, 1.0, 1.0, 1.4], "900 K": [1.1, 1.1, 1.1, 1.3]}, "highest_power_factor_over_relaxation_time_1e10_W_per_m_K2_s": {"300 K": 6.6, "600 K": 23, "900 K": 43}, "doping_at_that_power_factor_per_cm3": {"300 K": 1e+21, "600 K": 1e+21, "900 K": 1e+21}, "seebeck_coefficient_at_that_power_factor_microvolt_per_K": {"300 K": -42, "600 K": -79, "900 K": -110}, "with_a_coefficient_of_at_least_100_microvolt_per_K": {"highest_power_factor_over_relaxation_time_1e10_W_per_m_K2_s": {"300 K": 5.9, "600 K": 20}, "doping_at_that_power_factor_per_cm3": {"300 K": 1e+20, "600 K": 5e+20}, "seebeck_coefficient_at_that_power_factor_microvolt_per_K": {"300 K": -101, "600 K": -100}}, "gap_of_these_bands_eV": 0.88}, "structure": {"cell": {"a": 6.385, "c": 11.414}, "sites": [["Al", "2a", 0, 0, 0], ["Al", "2c", 0, 0.5, 0.25], ["Ge", "2b", 0, 0, 0.5], ["Te", "8g", 0.2257, 0.2365, 0.8604]], "relaxed_in": "r²SCAN+rVV10", "starting_structure": "a calculated one from the Open Quantum Materials Database"}, "ground_state": {"method": "r²SCAN+rVV10", "program": "dft", "energy_above_hull_meV_per_atom": 98, "magnetic_order": "none"}, "notes_on_the_results": {"notes": ["The bands are r²SCAN's, corrected by a fit to HSE06's own levels at 53 k-points. Near the edges the fit misses a point that is left out of it by about 1 meV, on average.", "The bands have a gap of 0.88 eV, against a gap of 0.62 eV in r²SCAN with spin–orbit coupling. HSE06 was made self-consistent on a thin k-mesh, which can widen a narrow gap by about 0.05 eV.", "Within 0.3 eV of their bottom, the conduction bands have minima at the zone-boundary point k = (0, 0, 1) (one valley). Here k is in the reciprocal axes of the conventional cell. Valleys with a barrier of under 15 meV between them count as one.", "The undoped crystal's own electrons and holes change the coefficient by 10 μV/K or more up to 10¹⁸ per cm³ at 900 K, and the second set's often at heavier doping and lower temperature too. Those values hang on the gap, and on giving electrons and holes the same relaxation time.", "The undoped values hang on the gap, and the coefficient above all on the assumption that electrons and holes have the same relaxation time. At 600 and 900 K the two sets disagree even in its sign, so the bands alone don't settle it. At 600 K they hold only for a perfect crystal, since a real one's defects can outnumber so few carriers. At 300 K the gap is too wide for the sums to give them.", "The highest power factor is sought among the dopings of 10¹⁷ to 10²¹ per cm³ that give the coefficient the carriers' own sign, and leave the Fermi level within 0.5 eV of the gap. At 300, 600 and 900 K it is still rising at one of those limits. At 300 and 600 K its coefficient is under 100 μV/K in size, so the carriers' own conduction of heat would leave a poor thermoelectric."]}, "run_times": {"this_property": ["r²SCAN single point, 2 runs (7 atoms): 6 s (36 k-points) and 12 s (200 k-points) on 4 vCPUs (AMD EPYC).", "r²SCAN single point with band energies, 2 runs (7 atoms, 5×5×5 k-mesh): 13 s (bands at 88 k-points) and 14 s (bands at 30 k-points) on 4 vCPUs (AMD EPYC).", "r²SCAN+SOC single point with band energies, 7 runs (7 atoms, 75 k-points): from 15 s (bands at 34 k-points) to 50 s (bands at 125 k-points) on 16 vCPUs (Intel Xeon), summing to 2.9 min.", "Gaussian-process model of a hybrid's correction to the bands, 3 runs: 1 s each on 4 vCPUs (Intel Xeon), summing to 3 s.", "HSE06+SOC single point with band energies, 2 runs (7 atoms, 16 k-points, light settings): 2.3 min (bands at 20 k-points) and 7.4 min (bands at 28 k-points) on 16 vCPUs (Intel Xeon).", "BoltzTraP2, band interpolation and Boltzmann transport (7 atoms, 10 bands, 418 irreducible k-points): 4 s on 4 vCPUs (Intel Xeon).", "BoltzTraP2, band interpolation and search for valleys (7 atoms, 10 bands, 418 irreducible k-points): 2 s on 4 vCPUs (Intel Xeon).", "Together these used 3.4 vCPU-hours."]}}